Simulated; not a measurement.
{"formula": "Ba3V4O13", "space_group": "C2/c", "property": "core-level binding energy in X-ray photoemission", "of": {"line": "O 1s"}, "method": {"name": "HSE06 without the valence electrons' spin–orbit coupling, with a core electron taken out of one atom in a supercell of 40 atoms, and the valence electrons relaxed (ΔSCF)", "program": "dft", "known_error": "In our tests without moments, this calculation in HSE06 missed 25 measured lines of B to Ti by 0.45 eV on average, mostly on the low side."}, "notes": ["The hole leaves the supercell charged. The DFT code adds 0.70 eV for its periodic images, with the electrons' permittivity of 3.2 to 3.4 that it gives in r²SCAN.", "Counted from the valence band's top, an energy tells as much of that top as of the atom's charge, and a spectrum that is counted from the Fermi level would lie higher.", "The sites of O are numbered as the structure lists them, and a value without a site is the mean over its atoms.", "The energies are the calculation's own, with no measured line to set their scale. In the supercell, the DFT code's search for a lower state of the electrons was off. Satellites, vibrations and surfaces are left out.", "The remaining notes are on the crystal's structure and ground state.", "In our tests on thirteen oxides of pentavalent V, the gap in r²SCAN was from 13% narrower than the measured one to 30% wider, and more often wider."], "values": {"binding_energy_from_the_valence_band_top_eV": 526.54, "binding_energy_from_the_valence_band_top_by_site_eV": {"O1": 527.3, "O2": 526.17, "O3": 527.09, "O4": 526.23, "O5": 526.18, "O6": 526.63, "O7": 526.56}, "counted_from": "the valence band's top"}, "structure": {"cell": {"a": 15.964, "b": 8.874, "c": 10.247, "beta": 111.58}, "sites": [["Ba", "4e", 0, 0.0998, 0.25], ["Ba", "8f", 0.2029, 0.1713, 0.6899], ["V", "8f", 0.0904, 0.1931, -0.0018], ["V", "8f", 0.1108, 0.4767, 0.3647], ["O", "4e", 0, 0.4227, 0.25], ["O", "8f", 0.0198, 0.1584, 0.5459], ["O", "8f", 0.1105, 0.3937, -0.0062], ["O", "8f", 0.1298, 0.0963, 0.8914], ["O", "8f", 0.1438, 0.138, 0.1659], ["O", "8f", 0.1619, 0.3184, 0.4356], ["O", "8f", 0.1669, 0.4516, 0.7729]], "relaxed_in": "r²SCAN", "starting_structure": "a measured one from the Crystallography Open Database"}, "ground_state": {"method": "r²SCAN", "program": "dft", "energy_above_hull_meV_per_atom": 2, "magnetic_order": "none"}, "notes_on_the_results": {"notes": ["The same calculation in plain r²SCAN gives a mean of 527.94 eV. Part of that difference is the core's own, and alike in all of the element's crystals."]}, "run_times": {"this_property": ["HSE06 single point (40 atoms, 9 k-points): 8.3 min on 16 vCPUs (Intel Xeon).", "r²SCAN DFPT permittivity and Born charges with their ground state (40 atoms, 18 k-points): 6.0 min on 16 vCPUs (AMD EPYC).", "pydefect, image-charge correction: 3 s on 4 vCPUs (AMD EPYC).", "HSE06 ΔSCF core-level binding energy from a ground state and a spin-polarised core-hole run, 7 runs (40 atoms, 9 k-points): 9.3 to 21 min each on 16 vCPUs, summing to 2.0 h.", "r²SCAN single point (40 atoms, 9 k-points): 25 s on 4 vCPUs (Intel Xeon).", "r²SCAN ΔSCF core-level binding energy from a ground state and a spin-polarised core-hole run, 7 runs (40 atoms, 9 k-points): 30 to 92 s each on 16 vCPUs, summing to 7.7 min.", "Together these used 38 vCPU-hours."]}}